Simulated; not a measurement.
{"material": "an amorphous solid of 10.6% BaO, 42.3% Bi₂O₃, 47.1% SiO₂ by moles", "nominal_atomic_percent": {"Ba": 2.82, "Bi": 22.64, "O": 61.95, "Si": 12.59}, "how_its_cells_were_made": "The learned potential PET-MAD-S 1.6 cooled 6 melts of about 99 atoms (starting temperature 3600 to 4300 K) at 78 to 95 K/ps, with its pressure corrected to DFT's, to 45% of their starting temperature, and then to 300 K in a few ps. VASP, in r²SCAN+rVV10 without spin, then relaxed each glass's atoms and volume at 0 K. Springs kept the hot anions from pairing. So fast a quench leaves more disorder than a real glass has, and the composition may really crystallise or unmix.", "cell": "Number 4 of 6. One cell's values scatter about the glass's.", "atoms_in_the_cell": {"Ba": 2, "Bi": 24, "O": 64, "Si": 13}, "structure": {"method": "A learned potential's quench, last relaxed in r²SCAN+rVV10 by our DFT code.", "cubic_cell_side_angstrom": 11.797, "positions_angstrom": {"Ba": [[2.0, 2.05, 8.36], [4.2, 6.06, 1.33]], "Bi": [[0.06, 0.26, 5.58], [8.89, 2.57, 9.0], [6.54, 6.37, 9.83], [8.82, 10.88, 2.22], [5.43, 2.74, 7.13], [10.08, 10.65, 10.17], [11.44, 5.57, 3.47], [10.52, 8.43, 5.29], [6.91, 3.16, 3.7], [0.47, 7.41, 0.58], [1.54, 9.67, 7.46], [4.33, 11.16, 1.63], [2.19, 8.36, 3.68], [4.97, 3.01, 11.29], [4.09, 11.42, 5.1], [8.42, 6.8, 1.44], [0.2, 5.93, 7.66], [7.94, 0.68, 5.88], [8.44, 5.73, 6.21], [5.0, 11.74, 9.15], [10.62, 2.05, 3.05], [6.77, 9.46, 11.63], [11.76, 1.65, 11.59], [5.41, 8.42, 6.86]], "O": [[7.21, 1.84, 7.73], [6.12, 6.69, 5.66], [4.44, 0.85, 7.27], [1.23, 0.13, 2.13], [8.63, 9.06, 1.06], [6.32, 10.52, 7.91], [2.42, 5.09, 9.66], [10.8, 10.78, 3.15], [10.17, 3.82, 1.97], [10.71, 6.87, 1.96], [4.54, 2.39, 9.34], [8.27, 11.52, 11.32], [0.84, 3.19, 10.37], [9.02, 10.71, 8.1], [6.2, 10.51, 2.59], [8.21, 9.77, 3.96], [5.82, 9.75, 5.13], [1.66, 0.65, 10.86], [0.86, 9.3, 1.98], [7.79, 4.53, 1.03], [1.04, 2.52, 3.07], [5.88, 5.29, 3.35], [3.35, 9.86, 6.3], [4.52, 6.58, 8.68], [4.32, 8.75, 0.89], [9.86, 3.92, 11.15], [3.51, 10.26, 3.32], [1.82, 6.89, 2.15], [2.91, 11.1, 9.04], [8.48, 1.49, 3.94], [10.47, 3.42, 4.61], [3.06, 7.4, 10.77], [8.79, 1.99, 0.82], [2.51, 9.96, 11.37], [4.01, 7.05, 4.01], [7.37, 2.12, 10.45], [1.0, 11.76, 7.34], [9.33, 6.57, 11.3], [3.01, 3.8, 0.07], [3.56, 1.26, 2.67], [0.5, 10.26, 9.69], [9.58, 6.24, 4.48], [10.79, 7.57, 7.21], [6.06, 1.8, 5.21], [11.11, 11.12, 0.58], [11.05, 5.73, 9.51], [6.42, 7.88, 3.32], [7.55, 3.99, 5.51], [5.44, 4.99, 10.86], [7.79, 9.1, 9.78], [0.32, 2.61, 6.52], [0.36, 7.2, 4.71], [8.43, 4.94, 9.31], [1.98, 0.59, 4.65], [0.89, 5.35, 0.15], [10.52, 0.99, 9.98], [7.58, 8.45, 7.24], [6.27, 0.93, 0.76], [4.83, 9.33, 10.14], [1.92, 7.22, 8.33], [6.65, 7.3, 11.8], [0.36, 9.87, 5.57], [9.66, 1.79, 6.63], [10.13, 4.4, 6.99]], "Si": [[1.76, 4.38, 11.02], [3.72, 8.86, 11.2], [10.61, 3.07, 6.19], [5.57, 6.67, 4.13], [3.04, 6.57, 9.31], [6.63, 9.44, 3.76], [0.12, 10.73, 1.94], [7.62, 1.15, 11.74], [9.7, 5.37, 10.29], [2.0, 1.22, 3.1], [7.74, 9.72, 8.26], [1.83, 10.95, 10.27], [9.07, 3.63, 0.78]]}}, "density": {"method": "The volume that VASP's r²SCAN+rVV10 gave after the learned potential's quench.", "known_error": "It was 4% from the measured density (root mean square) in 45 oxide glasses and dense films.", "g_per_cm3": 6.76}, "thermal_conductivity": {"method": "Calculated by the harmonic theory of Allen and Feldman, in r²SCAN+rVV10 without spin, by our plane-wave PAW DFT code. That relaxed the cell's atoms again at its volume, to 0.003 eV/Å, and found its force constants by perturbation theory, at 500 eV and Γ. They were interpolated to 4×4×4 wavevectors, with the long-ranged forces of the Born charges. A mode's diffusivity sums its couplings to the others by the heat flux, and we gave that sum's delta function a Gaussian's standard deviation of 0.93 meV, which is four spacings of the lower half of the modes. The modes have Bose–Einstein statistics, and the structure is frozen at every temperature. Anharmonicity, the long free paths of sound waves, any electrons' heat and a film's interfaces are left out.", "known_error": "It usually reads low, and it failed its check on films. For about 55 bulk oxide glasses at room temperature, it gave a median 0.8 of the measured value, and 0.65 to 1.1 for eight in ten. About a quarter of those were measured as diffusivities, which we multiplied by our own heat capacities. For 19 oxide and nitride films the median was 0.8 too, but that range was 0.5 to 1.6, and it predicted the changes between one laboratory's films no better than assuming none. In–Zn and In–Ga–Zn oxides read 0.45 to 0.75, and no oxide of Hf or Zr could be checked. Other temperatures are nearly unchecked, and the cold values can be much lower still, as Si₃N₄'s was at 100 K.", "at_300_k_w_per_m_k": 0.442, "along_x_y_and_z_at_300_k_w_per_m_k": [0.474, 0.458, 0.394], "by_temperature_w_per_m_k": {"100 K": 0.259, "150 K": 0.331, "200 K": 0.381, "250 K": 0.417, "300 K": 0.442, "400 K": 0.475, "500 K": 0.495, "600 K": 0.507}}, "dielectric_response": {"method": "Perturbation theory in r²SCAN+rVV10 by our DFT code, on a shifted 2×2×2 mesh, with the ions' part from the harmonic modes at Γ. One soft mode can dominate that part in a cell.", "known_error": "These weren't themselves checked against measurements. In 356 oxide cells both constants were a median 2% above those of a method in VASP, whose static constant erred by about 25% against measured oxides. That one was 1.6 to 1.8 times too high for five of nine films with much La or Zr, and only 0.4 to 0.6 of the four highest measured constants, those of Nb₂O₅, SrTa₂O₆, LaLuO₃ and a bismuth borate.", "electronic_dielectric_constant": 4.11, "static_dielectric_constant": 20.1, "mean_born_charges_e": {"Ba": 2.83, "Bi": 3.9, "O": -2.23, "Si": 3.34}}, "run_times": ["r²SCAN+rVV10 relaxation, perturbation theory with a field and Allen–Feldman sums in our DFT code (103 atoms): 701 s on 16 vCPUs (AMD EPYC)."]}